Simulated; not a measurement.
{"formula": "Y3Pd3Zn", "space_group": "Cmcm", "property": "relaxed structure and formation energy", "method": {"name": "r²SCAN", "program": "dft", "known_error": "On alloys and other crystals with few anions or none in our tests, it missed measured formation enthalpies by 0.05 eV per atom and volumes by 1.5% on average. Its competing phases and elements may have used any of our builds. Put on one zero, their energies agreed within 0.13 meV per atom in nine of ten, but about one magnetic run in fifty ended in another state."}, "notes": ["A learned potential took the relaxation's first steps, and DFT finished it. No distortion of lower symmetry was looked for, except any that an order of spins or orbitals brings, so the crystal may be unstable against one.", "The hull is built from a list of measured and predicted phases of these elements, in the same method. Most of those were relaxed by a learned potential and then loosely by DFT, which in a few left the potential's cell as it was.", "In our tests the cohesive energies of 22 transition metals missed by 0.4 eV per atom on average, and a compound carries its elements' errors in proportion.", "The states at the Fermi level are averaged over about 0.1 eV.", "A label such as Y1 counts that element's sites, in the structure's order.", "The formation energy is relative to hcp Y (ferromagnetic in r²SCAN, unlike the real metal; the moments lower that metal by about 40 meV per Y atom), fcc Pd (ferromagnetic in r²SCAN, unlike the real metal; the moments lower that metal by about 10 meV per Pd atom) and hcp Zn.", "Our list of phases has no other structure of this formula, so none was compared."], "values": {"formation_energy_eV_per_atom": -0.813, "energy_above_hull_meV_per_atom": 43, "cohesive_energy_eV_per_atom": 4.55, "band_gap_eV": 0.0, "states_at_fermi_level_per_eV_per_atom": 0.66, "unenhanced_sommerfeld_coefficient_mJ_per_K2_per_mol_of_atoms": 1.55, "density_g_per_cm3": 7.23, "volume_Å3_per_atom": 21.36, "magnetic_order": "none", "dimensions_of_bonding": 3, "is_polar": false, "nearest_neighbours_Å": {"Pd–Zn": 2.57, "Pd–Pd": 2.83, "Y–Pd": 2.88}, "neighbours": {"Y1": "7 Pd (1 at 2.88, 2 at 3.03 and 4 at 3.11 Å), 6 Y (2 at 3.51 and 4 at 3.73 Å) and 2 Zn at 3.62 Å", "Y2": "6 Pd at 2.94 to 3.03 Å, 3 Zn (2 at 3.23 and 1 at 3.46 Å) and 5 Y (1 at 3.51, 2 at 3.73 and 2 at 3.78 Å)", "Pd1": "2 Pd at 2.83 Å and 7 Y (1 at 2.88, 4 at 2.97 and 2 at 3.03 Å)", "Pd2": "2 Zn at 2.57 Å (103° apart), 1 Pd at 2.83 Å and 6 Y at 2.94 to 3.11 Å", "Zn": "4 Pd at 2.57 Å and 6 Y (4 at 3.23 and 2 at 3.46 Å)"}, "lowest_mixture_of_other_formulas": [{"formula": "YPd", "space_group": "Cmcm", "share_of_atoms": 0.571, "formation_energy_eV_per_atom": -0.921, "structure_is_from": "the Materials Project"}, {"formula": "YPdZn", "space_group": "Pnma", "share_of_atoms": 0.429, "formation_energy_eV_per_atom": -0.771, "structure_is_from": "the Materials Project"}], "energy_above_that_mixture_meV_per_atom": 43}, "structure": {"cell": {"a": 4.028, "b": 10.28, "c": 14.445}, "sites": [["Y", "4c", 0, 0.0298, 0.25], ["Y", "8f", 0, 0.303, 0.104], ["Pd", "4c", 0, 0.7498, 0.25], ["Pd", "8f", 0, 0.4115, 0.5912], ["Zn", "4a", 0, 0, 0]], "relaxed_in": "r²SCAN", "before_relaxation": {"source": "a calculated one from the Alexandria database", "space_group": "Cmcm", "cell": {"a": 4.071, "b": 10.421, "c": 14.341}, "sites": [["Y", "4c", 0, 0.0331, 0.25], ["Y", "8f", 0, 0.3063, 0.1037], ["Pd", "4c", 0, 0.7556, 0.25], ["Pd", "8f", 0, 0.4081, 0.5927], ["Zn", "4a", 0, 0, 0]]}}, "notes_on_the_results": {"notes": ["No lower state came from starting with parallel or opposed spins."]}, "run_times": {"relaxation_and_ground_state": ["The learned potential PET-MAD, first guess at the structure, which DFT may not use (14 atoms): 13 s on 4 vCPUs (Intel Xeon).", "r²SCAN single point, 3 runs (14 atoms): from 20 s (120 k-points, light settings) to 42 s (40 k-points, spin-polarised) on 4 vCPUs (AMD EPYC), summing to 84 s.", "r²SCAN single point, 9 runs: from 14 s (14 atoms, 120 k-points, spin-polarised, light settings) to 38 s (28 atoms, 90 k-points, spin-polarised, light settings) on 16 vCPUs, summing to 3.0 min.", "r²SCAN relaxation (14 atoms, 180 k-points, 7 steps): 18 s on 16 vCPUs (AMD EPYC).", "r²SCAN single point with band energies (14 atoms, 160 k-points, bands at 169 k-points): 20 s on 16 vCPUs (AMD EPYC).", "Together these used 65 vCPU-minutes."]}}